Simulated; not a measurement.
{"formula": "LaCr3Ti4O12", "space_group": "Im-3", "property": "a calculation that gave no result", "of": {"calculation": "the spins' linear response", "settings": {"transition": "Curie", "functional": "r2SCAN"}}, "method": {"name": "the spins' linear response, for the crystal as relaxed in r²SCAN+U (U = 1 eV on Cr and 1.4 eV on Ti)", "program": "dft"}, "notes": ["The remaining notes are on the crystal's structure and ground state.", "r²SCAN+U can choose the wrong magnetic order, or give one to a crystal that really has none."], "caution": "The crystal's structure or ground state is in some doubt; see the notes after the results.", "structure": {"cell": {"a": 7.544}, "sites": [["La", "2a", 0, 0, 0], ["Cr", "6b", 0, 0.5, 0.5], ["Ti", "8c", 0.25, 0.25, 0.25], ["O", "24g", 0, 0.1822, 0.2989]], "relaxed_in": "r²SCAN+U (U = 1 eV on Cr and 1.4 eV on Ti)", "starting_structure": "a calculated one from the Open Quantum Materials Database"}, "ground_state": {"method": "r²SCAN+U", "program": "dft", "energy_above_hull_meV_per_atom": 29, "magnetic_order": "ferromagnetic", "kind_of_order_is_decided_in_this_method": false}, "notes_on_the_results": {"notes": ["The calculation in r²SCAN gave no ordering temperature. The response leaves out the U with which the crystal was relaxed. The response couldn't be completed, as happens where a moment dies on the finer mesh or the state is unstable, so there are no values.", "The remaining notes are on the crystal's structure and ground state.", "The lowest calculated mixture of competing phases rests on the fitted energy of Cr, with which that metal's compounds are usually off by 0.1 eV for each of its atoms, and seldom by over 0.3. Alloys and other metal-rich compounds of Cr are left out in r²SCAN+U, and one of them might lower the mixture.", "The magnetic order is undecided, since the lowest states are too close to rank with confidence.", "The crystal comes out as a metal with its U, which suits insulators: a U favours moments, and an order of charges or orbitals that would open a gap can be missed."]}, "run_times": {"this_calculation": ["r²SCAN single point (20 atoms, 4×4×4 k-mesh, spin-polarised, light settings): 18 s on 4 vCPUs (AMD EPYC).", "r²SCAN single point with exchange couplings, stopped by an error (20 atoms, 8×8×8 k-mesh, spin-polarised): 4.4 min on 16 vCPUs (AMD EPYC).", "Together these used 72 vCPU-minutes."]}}